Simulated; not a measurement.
{"property": "adsorption energy", "adsorbate": "SiHMe3", "adsorbate_name": "trimethylsilane", "adsorbate_formula": "C3H10Si", "surface": "bare hexagonal La₂O₃(0001)", "series": ["Adsorption of trimethylsilyl compounds, Me3SiX, on bare hexagonal La₂O₃(0001), changing the group X", "Adsorption of the methylsilanes on bare hexagonal La₂O₃(0001), changing the number of methyl groups", "Adsorption of SiHMe3 on bare oxides, changing the oxide"], "definition": "The energy of the slab with one adsorbate, less those of the relaxed clean slab and the free adsorbate, so that a negative one means binding. It has no zero-point, thermal or spin–orbit term.", "method": "Plane-wave PAW DFT, with a dipole correction and Gaussian smearing of 0.01 eV, extrapolated to none. r²SCAN+rVV10 relaxed the slabs at a cutoff of 570 eV with the Γ point. rev-vdW-DF2, RPBE-D3, HSE06-D3 and ωB97M-V are self-consistent single points on those structures, at 510 eV (570 for ωB97M-V). D3 is the dftd3 library's, with zero damping for RPBE and Becke–Johnson damping for HSE06. The free adsorbate is in a box, at Γ, relaxed from a conformer that the learned potential OrbMol chose. The DFT code's cutoffs are the middle of a smooth edge, and its single points have its search for lower electronic states. The slab's runs have no spin, and that with the adsorbate was tested for a magnetic state.", "slab": "The slab was cut from the bulk crystal, with 2 layers of five planes, of which the lowest is held. Its back is bare and relaxed. Its cell has 54 O and 36 La, and one adsorbate on one side, which is 0.83 per nm².", "search": "The learned potential PET-MAD with D3 and another learned potential proposed poses from 240 starts and 48 further moves. DFT took a few steps in 11 trials, and went on to relax 6. The search was for the whole molecule, and didn't look for its reactions, whose products may lie much lower. Starts were put in contact, so a barrier may lie between the gas and a structure here.", "known_errors": "Against 25 measured energies of small molecules on bare MgO, TiO₂ and ZnO, r²SCAN+rVV10 passed our check. It missed them by 0.12 eV on average (20% of their mean), always binding too strongly, and changes between like cases by 0.08 eV (23%). The other methods' errors in the energies were 9% in rev-vdW-DF2, 17% in RPBE-D3, 24% in HSE06-D3 and 19% in ωB97M-V. None of those adsorbates had Si, so this case counts as unchecked. In 76 adsorptions of molecules on silicon and, less often, its oxide and nitride, mostly weak ones, the mean differences from our values corrected to CCSD(T) were 8% (0.05 eV) for r²SCAN+rVV10, 10% for rev-vdW-DF2, 12% for ωB97M-V, 15% for RPBE-D3 and 17% for HSE06-D3. In 70 random cases, two searches that were at least as thorough as this one differed by over 0.05 eV in five (by up to 1.2 eV, or about 50%), and in a sixth only one of them found a minimum with the molecule whole. So a lower structure is missed in a few per cent or more. In 25 cases, 1.3 to 2 times the area moved the energy by 0.02 eV on average (1%), and 0.19 at most. In 27 cases on nine crystalline faces, a slab half as thick again moved it by 0.01 eV on average (1%) and 0.08 at most, but on rutile TiO₂(110) the thickness moved it by up to 0.3 eV (12%).", "adsorption_energy_eV": {"r²SCAN+rVV10": -0.51, "rev-vdW-DF2": -0.39, "RPBE-D3": -0.39, "HSE06-D3": -0.69, "ωB97M-V": -0.55}, "agreement": "The 5 functionals agree on the sign. They span 0.30 eV, or 59% of r²SCAN+rVV10's value.", "lower_product_from_another_start": {"about": "So in r²SCAN+rVV10 the whole adsorbate is at best metastable. The barrier to this wasn't calculated and may be high, and other products may lie lower.", "binding": "It is split into C3H9Si (bonded to the surface's O) and H (bonded to the surface's La). Within the adsorbate 1 Si–H bond opened. Within the slab 1 La–O bond formed.", "energy_from_the_same_zero_eV": {"r²SCAN+rVV10": -0.78, "rev-vdW-DF2": -0.51, "RPBE-D3": -0.37, "HSE06-D3": -1.07, "ωB97M-V": -0.85}}, "log10_of_the_desorption_rate_per_s": {"about": "Only an estimate, which takes the binding energy for the barrier. Its prefactor of 1e16 per second is assumed, and could be off by two or three powers of ten. Each 0.1 eV of error in the energy is about another, and r²SCAN+rVV10 mostly binds too strongly, so the true rate is probably higher, and may lie outside the range. A reaction may come first.", "150 °C": {"r²SCAN+rVV10": 10, "range_over_the_functionals": [8, 11]}, "300 °C": {"r²SCAN+rVV10": 12, "range_over_the_functionals": [10, 13]}}, "in_r²SCAN+rVV10": {"geometry": {"about": "A bond here is a distance within 0.4 Å of the sum of two covalent radii, or 0.3 Å with H.", "binding": "1 of its H is bonded to 1 La of the surface.", "bonds_to_the_surface": {"adsorbate H (which had bonds to 1 Si) to surface La (which had bonds to 6 O)": {"ang": [2.68], "bond_index_ICOBI": [0.08]}}, "height_of_its_lowest_C_over_the_outermost_O_ang": 2.69, "largest_move_in_the_slab_but_for_H_ang": {"O": 0.1}, "shortest_distance_to_its_periodic_images_ang": 7.13}, "parts_of_the_energy_eV": {"straining_the_slab": 0.02, "straining_the_adsorbate": 0.14, "joining_the_two_in_those_shapes": -0.67}, "rVV10's_term_within_the_whole_eV": -0.32, "bader_charges_e": {"net_on_the_adsorbate's_atoms": -0.01, "at_its_closest_bonds_before_and_after": {"adsorbate H (which had bonds to 1 Si)": [-0.72, -0.73], "surface La (which had bonds to 6 O)": [2.09, 2.08]}}, "dipole_of_the_free_adsorbate_debye": 0.62, "shift_of_the_vacuum_level_on_adsorption_eV": -0.26, "other_relaxed_structures": [{"binding": "Its H is near enough to the surface's La for a long or partial bond.", "closest_bonds": ["adsorbate H (which had bonds to 1 Si) to surface La (which had bonds to 6 O), 2.76 Å"], "energy_from_the_same_zero_eV": -0.48}], "structure": {"about": "In Å, from the slab's nearest atom, with z along the outward normal.", "cell_ang": [[11.786, 0.0, 0.0], [-5.893, 10.207, 0.0], [0.0, 0.0, 31.0]], "adsorbate": ["Si -3.94 0.51 2.92", "H -3.94 1.71 2.03", "C -5.49 -0.53 2.67", "H -6.27 0.00 2.11", "H -5.93 -0.80 3.64", "H -5.26 -1.47 2.17", "C -3.94 1.21 4.66", "H -4.83 1.82 4.84", "H -3.06 1.83 4.83", "H -3.93 0.41 5.40", "C -2.38 -0.52 2.67", "H -1.61 0.01 2.11", "H -1.93 -0.77 3.64", "H -2.60 -1.46 2.18"], "nearest_atoms_of_the_slab": ["O 0.00 0.00 0.00", "O -7.87 0.00 0.00", "La -3.94 2.27 -0.59", "O -3.94 -0.04 -0.11", "La -5.92 -1.15 -0.63", "La -1.95 -1.15 -0.63", "O -5.90 -3.41 0.01", "O -1.97 -3.41 0.01", "O -5.91 3.40 0.00", "O -1.97 3.40 0.00", "La -0.01 2.27 -0.62", "La -7.87 2.27 -0.62"]}}, "orbital_levels_from_the_vacuum_eV": {"about": "A thin slab's edges differ from a thick crystal's, and may be those of either face. An empty level within 1.2 eV of the vacuum is left out.", "r²SCAN+rVV10": {"clean_slab_over_the_whole_zone": {"highest_filled": -5.74, "lowest_empty": -1.34}, "free_adsorbate": {"highest_filled": -7.49}, "clean_slab_on_the_mesh": {"highest_filled": -5.81, "lowest_empty": -1.34}, "with_the_adsorbate_on_the_mesh": {"highest_filled": -5.54, "shares_of_those_on_the_adsorbate": [0.0]}}, "HSE06": {"clean_slab_over_the_whole_zone": {"highest_filled": -6.36}, "free_adsorbate": {"highest_filled": -8.15}, "clean_slab_on_the_mesh": {"highest_filled": -6.44}, "with_the_adsorbate_on_the_mesh": {"highest_filled": -6.2, "shares_of_those_on_the_adsorbate": [0.0]}}}, "runs_below": "They are those on the slab with its adsorbate, and any that ran out of memory. The references' had like inputs, and are left out with their warnings. The first steps were stopped after six on purpose, which the DFT code can call a failure.", "run_times": ["relaxations with a learned potential, and not DFT (104 atoms): 21 s on one shared H100.", "search for poses with the learned potential PET-MAD-S 1.6.0 and D3 (104 atoms): 1,211 s on 16 vCPUs (AMD EPYC).", "r²SCAN+rVV10 first steps from several poses in the DFT code, 4 runs (104 atoms): 73 to 721 s each on 8 vCPUs (AMD EPYC, Intel Xeon).", "r²SCAN+rVV10 relaxation, 4 runs (104 atoms): 40 to 275 s each on 8 vCPUs (AMD EPYC, Intel Xeon).", "r²SCAN+rVV10 single point, 3 runs (104 atoms): 124 to 347 s each on 8 vCPUs (AMD EPYC, Intel Xeon).", "rev-vdW-DF2 and RPBE single points, 2 runs (104 atoms): 62 to 81 s each on 8 vCPUs (AMD EPYC, Intel Xeon).", "HSE06 single point, 2 runs (104 atoms): 319 to 336 s each on 8 vCPUs (AMD EPYC).", "run in the DFT code that needed more memory, 2 runs: 523 to 812 s each on 8 vCPUs (AMD EPYC, Intel Xeon).", "ωB97M-V single point, 2 runs (104 atoms): 663 to 1,791 s each on 16 vCPUs (AMD EPYC, Intel Xeon)."]}